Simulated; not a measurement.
{"formula": "YMgPd6", "space_group": "P4/mmm", "property": "Bader charges", "method": {"name": "r²SCAN, with Bader's analysis of the density", "program": "our DFT code", "known_error": "In our tests on over 100 crystals, our DFT code's and VASP's mean charges of an element differed by 0.01 e in the median, and by about 0.3 e at most, in perchlorates, where our DFT code's match a calculation with all the electrons."}, "notes": ["Sites are numbered by element in the order of the structure's list, and are given only where an element's atoms differ by 0.05 e or more.", "A Bader charge is not an oxidation state: in a salt it's usually smaller, and in an alloy it also counts how the atoms share the space.", "Our own script averages the atoms' charges, and gives any maximum of the density on a bond between two like atoms of a non-metal or metalloid to those atoms.", "Electrons between the atoms, as in an electride, count as an atom's unless the density has a maximum there."], "structure": {"cell": {"a": 4.044, "c": 7.936}, "sites": [["Y", "1a", 0, 0, 0], ["Mg", "1b", 0, 0, 0.5], ["Pd", "1c", 0.5, 0.5, 0], ["Pd", "1d", 0.5, 0.5, 0.5], ["Pd", "4i", 0, 0.5, 0.2615]], "relaxed_in": "r²SCAN", "starting_structure": "a calculated one from the Alexandria database"}, "values": {"mean_charges_e": {"Y": 1.74, "Mg": 1.61, "Pd": -0.56}, "charges_of_unlike_sites_e": {"Pd1": -0.58, "Pd2": -0.49, "Pd3": -0.57}, "mean_basin_volumes_Å3": {"Y": 13.0, "Mg": 5.5, "Pd": 18.5}}, "ground_state": {"method": "r²SCAN", "program": "our DFT code", "energy_above_hull_meV_per_atom": 16, "magnetic_order": "none"}, "run_times": {"this_property": ["Our DFT code, r²SCAN single point with Bader charges (8 atoms, 648 k-points): 22 s on 4 vCPUs (AMD EPYC)."]}}